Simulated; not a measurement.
{"formula": "PbSe", "space_group": "Fm-3m", "property": "relaxed structure and ground state", "method": {"name": "B3LYP", "program": "dft", "in_general": "The crystal is relaxed with density functional theory in a plane-wave PAW code, using B3LYP, a hybrid functional that was fitted to molecules, with a fifth of exact exchange, with spin. DFT starts from a learned potential's guess (PET-MAD or PET-OMat) where that lies near the starting structure, and from the starting structure too where the guess goes far. A few collinear magnetic orders are tried wherever a moment survives, and the relaxation keeps the starting symmetry unless such an order lowers it. All this is at 0 K, for perfectly ordered crystals, without zero-point energy, spin–orbit coupling, a Hubbard U or long-range dispersion forces. Here r²SCAN relaxes each crystal first and searches its magnetic orders. B3LYP then relaxes it again on a coarser k-mesh, and its energy is corrected to the usual mesh by the change that r²SCAN shows between the two. In HSE06, where we tested it, that leaves an error of about 2 meV per atom in an insulator, and up to 20 in a metal. Where both functionals give a crystal no moments and a gap of over 0.15 eV, and r²SCAN shows that the coarser mesh displaces its structure, that is corrected in the same way.", "caveats": ["Spin–orbit coupling, which is left out, may narrow this gap. In our tests on 186 insulators with lead, pooled over methods from PBE and r²SCAN to hybrids and G₀W₀, it took 0.3 eV off the gap in the median, and up to 1.4."]}, "structure": {"cell": {"a": 6.295}, "sites": [["Pb", "4a", 0, 0, 0], ["Se", "4b", 0.5, 0.5, 0.5]], "relaxed_in": "B3LYP", "starting_structure": "a measured one from the Crystallography Open Database", "before_relaxation": {"space_group": "Fm-3m", "cell": {"a": 6.121}, "sites": [["Pb", "4a", 0, 0, 0], ["Se", "4b", 0.5, 0.5, 0.5]]}}, "values": {"volume_Å3_per_atom": 31.18, "density_g_per_cm3": 7.62, "formation_energy_eV_per_atom": -0.665, "band_gap_eV": 1.44, "least_direct_gap_eV": 1.44, "magnetic_order": "none"}, "measured": ["Measured at 298 K: a = 6.121 Å (Noda et al., Acta Crystallographica C, 1987; COD 9011360). The relaxed volume is 8.8% larger."], "notes_on_the_results": {"notes": ["Relaxed PbSe: space group Fm-3m, 2 atoms in the primitive cell, 31.18 Å³ per atom, 7.62 g/cm³", "Neighbours: Pb has 6 Se at 3.15 Å [PbSe₆ octahedron]. Se has 6 Pb at 3.15 Å.", "Formation energy: −0.665 eV per atom, from fcc Pb (space group Fm-3m) and trigonal Se (space group P3_121).", "Magnetism: no moments.", "r²SCAN had relaxed the crystal to 29.46 Å³ per atom.", "Band gap (B3LYP): 1.44 eV, direct, at L. Spin–orbit coupling, which is left out, may narrow this gap. In our tests on 186 insulators with lead, pooled over methods from PBE and r²SCAN to hybrids and G₀W₀, it took 0.3 eV off the gap in the median, and up to 1.4. On this structure r²SCAN's gap is 0.83 eV, and direct."]}, "run_times": {"this_calculation": ["r²SCAN single point, 4 runs (2 atoms): from 1 s (5×5×5 k-mesh) to 2 s (864 k-points) on 4 vCPUs (Intel Xeon), summing to 7 s.", "r²SCAN relaxation (2 atoms, 7×7×7 k-mesh, 4 steps): 4 s on 4 vCPUs (Intel Xeon).", "B3LYP relaxation (2 atoms, 5×5×5 k-mesh, 4 steps): 36 s on 16 vCPUs (Intel Xeon).", "r²SCAN single point with band energies, 2 runs (2 atoms, 7×7×7 k-mesh): 1 s (bands at 3 k-points) and 2 s (bands at 72 k-points) on 4 vCPUs (Intel Xeon).", "B3LYP single point (2 atoms, 6×6×6 k-mesh): 4 s on 16 vCPUs (Intel Xeon).", "Together these used 12 vCPU-minutes."]}}